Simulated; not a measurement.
{"formula": "TlIn3F10", "space_group": "Pmma", "property": "spin–orbit splittings at the band edges", "method": {"name": "r²SCAN with spin–orbit coupling", "program": "dft", "known_error": "In our tests on 11 semiconductors with no atom heavier than tellurium, r²SCAN's split-off energies were typically 5% under the measured ones (in Carrier and Wei, arXiv:cond-mat/0403409), while its gaps are usually too narrow, and its spin splittings have had only one test against measurement (Sakano et al., arXiv:1205.3005)."}, "notes": ["The bands, and so the gap, were made self-consistent with spin–orbit coupling, with no atom moved.", "The crystal has an inversion, which with time reversal keeps every level twofold, so no band's spins are split.", "The remaining notes are on the crystal's structure and ground state.", "Without spin–orbit coupling, the gap in r²SCAN of a halide of Tl or Pb is typically about 10% too narrow."], "values": {"r²SCAN_gap_without_the_coupling_eV": 4.28, "r²SCAN_gap_with_the_coupling_eV": 4.27, "valence_top_at": "Γ", "conduction_bottom_at": "Γ", "valence_spin_splitting_meV": 0, "valence_spin_splitting_coefficient_α_eV_Å": 0, "conduction_spin_splitting_meV": 0, "conduction_spin_splitting_coefficient_α_eV_Å": 0}, "structure": {"cell": {"a": 7.984, "b": 7.806, "c": 6.648}, "sites": [["Tl", "2e", 0.25, 0, 0.0098], ["In", "2b", 0, 0.5, 0], ["In", "4h", 0, 0.2302, 0.5], ["F", "2d", 0, 0.5, 0.5], ["F", "2f", 0.25, 0.5, 0.9034], ["F", "4i", 0.0425, 0, 0.3242], ["F", "4k", 0.25, 0.2181, 0.5869], ["F", "8l", 0.0608, 0.3017, 0.1948]], "relaxed_in": "r²SCAN", "starting_structure": "a calculated one from the Materials Cloud three-dimensional crystals database, as copied in the data set Massive Atomic Diversity"}, "ground_state": {"method": "r²SCAN", "program": "dft", "energy_above_hull_meV_per_atom": 0, "magnetic_order": "none"}, "notes_on_the_results": {"notes": ["Without the coupling, neither edge is a threefold level that lies clear of the other bands, so no split-off energy is given."]}, "run_times": {"this_property": ["r²SCAN+SOC single point with band energies (28 atoms, 24 k-points, with a search for the band edges over many further k-points): 22 s on 16 vCPUs (AMD EPYC)."]}}